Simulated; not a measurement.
{"formula": "Y2MgIn2", "space_group": "P4/mbm", "property": "electric field gradients and quadrupole couplings", "method": {"name": "r²SCAN", "program": "dft", "known_error": "In our tests on 74 crystals, 83 quadrupole couplings of various elements lay typically 10% from the measured ones, and within 25% four times in five, though small ones can be far off."}, "notes": ["The gradients are for atoms at rest. Vzz is the tensor's principal value of largest size. A coupling is the size of eQVzz/h, for the isotope's tabulated quadrupole moment Q (Stone, IAEA, INDC(NDS)-0833, 2021).", "Spin–orbit coupling is left out, which can move the gradients at and beside In. In our tests it moved some heavy elements' by next to nothing, and Bi's in Bi₂Se₃ by over half."], "caution": "Some of these results are doubtful; see the notes after them.", "structure": {"cell": {"a": 7.66, "c": 4.581}, "sites": [["Y", "4g", 0.1687, 0.6687, 0], ["Mg", "2b", 0, 0, 0.5], ["In", "4h", 0.3664, 0.8664, 0.5]], "relaxed_in": "r²SCAN", "starting_structure": "a calculated one from the Alexandria database"}, "values": {"sites": {"Y": {"Vzz_1e21_V_per_m2": -4.94, "asymmetry": 0.6}, "Mg": {"Vzz_1e21_V_per_m2": 0.69, "asymmetry": 0.0, "isotope": "25Mg", "quadrupole_coupling_size_MHz": 3.3, "highest_NQR_line_MHz": 0.989}, "In": {"Vzz_1e21_V_per_m2": -11.5, "asymmetry": 0.43, "Vzz_axis": "along c", "isotope": "115In", "quadrupole_coupling_size_MHz": 214, "highest_NQR_line_MHz": 35.1}}}, "ground_state": {"method": "r²SCAN", "program": "dft", "energy_above_hull_meV_per_atom": 33, "magnetic_order": "none"}, "notes_on_the_results": {"notes": ["By Löwdin's projections, In's p orbital along the axis of Vzz holds 1.04 electrons, and the two across it 0.88 each on average. These counts move charge from anions to cations, so they compare only between sites with like neighbours, and to about 0.03 electron. In our tests an imbalance of under 0.2 electron followed the gradient poorly.", "At Y and Mg, a coarser mesh of k-points may change the gradient by up to a quarter, or by 0.04 × 10²¹ V/m² where it is small."]}, "run_times": {"this_property": ["r²SCAN single point with electric field gradients, 2 runs (10 atoms): 8 s (686 k-points) and 16 s (1,458 k-points) on 16 vCPUs (AMD EPYC).", "r²SCAN single point (10 atoms, 350 k-points): 27 s on 4 vCPUs (AMD EPYC).", "Together these used 8.2 vCPU-minutes."]}}